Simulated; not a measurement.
{"formula": "Tl3Ce3NpS8", "space_group": "R-3m", "property": "effective masses", "method": {"name": "r²SCAN+rVV10 without spin–orbit coupling or phonons, as the bare bands' conductivity masses, averaged over each edge's carriers at 300 K", "program": "The DFT code and BoltzTraP2 26.3.1", "known_error": "Our tests don't cover masses that fail their checks, or that are from a gap under 0.1 eV."}, "notes": ["Values are capped at 50 mₑ. A heavier mass is only rough, and the interpolation's noise can make it far too light.", "In reality an actinide's 5f bands are much changed by spin–orbit coupling and by correlation, which are left out, so the figures for any edge that is made of them are only a rough guide.", "The remaining notes are on the crystal's structure and ground state.", "r²SCAN leaves the 4f electron of trivalent Ce at the Fermi level, which can make an insulator a metal. A partly filled 4f shell has several states in r²SCAN, and a calculation can end in one that is up to 0.1 eV per atom above the lowest.", "A partly filled 5f shell has several states in r²SCAN, and a calculation can end in one that is up to 0.1 eV per atom above the lowest, with another gap and another ranking of the magnetic orders.", "The ground state's moments on neptunium are the spins alone, without the orbital moments that spin–orbit coupling brings. The real moments on neptunium, and their order, may be quite different, or they may vanish.", "r²SCAN puts the filled 5f levels of neptunium too high and the empty ones too low, so the real gap may be much wider than r²SCAN's.", "r²SCAN+rVV10 can choose the wrong magnetic order, or give one to a crystal that really has none."], "caution": "Some of these results are doubtful; see the notes after them.", "structure": {"cell": {"a": 8.318, "c": 22.163}, "sites": [["Tl", "9d", 0.5, 0, 0.5], ["Ce", "9e", 0.5, 0, 0], ["Np", "3a", 0, 0, 0], ["S", "6c", 0, 0, 0.2648], ["S", "18h", 0.1588, 0.8412, 0.0661]], "relaxed_in": "r²SCAN+rVV10", "starting_structure": "a calculated one from the Alexandria database"}, "values": {"electron_mass_mₑ": null, "hole_mass_mₑ": null}, "ground_state": {"method": "r²SCAN+rVV10", "program": "dft", "energy_above_hull_meV_per_atom": 43, "magnetic_order": "ferrimagnetic"}, "notes_on_the_results": {"notes": ["Carrier masses, by BoltzTraP2 on the DFT code's bands in r²SCAN+rVV10 without spin–orbit coupling, whose gap is 0.08 eV. They are averaged over the carriers in all of a band edge's valleys at 300 K, with one relaxation time, and over magnetic domains. Below, k is in the reciprocal axes of the conventional cell. The figures in these notes are only a guide, and aren't given as values.", "Electrons, whose edge lies at the zone-boundary point k = (0.5, 0, 0.5): 3.76 mₑ in the ab plane and 55 along c, with a harmonic mean of 5.46. Their density-of-states mass, that of one band with both spins which would hold as many carriers as all their valleys do, is 6.46 mₑ. At the edge's own wavevector, the next band of its spin lies 0.18 eV higher. Among the states within 0.1 eV of the edge, that vertical distance falls to about 0.01 eV. The other spin's edge lies about 0.62 eV higher.", "Holes, whose edge lies at the zone-boundary point k = (0, 0, 1.5): 43.8 mₑ in the ab plane and 370 along c, with a harmonic mean of 62. Their density-of-states mass, that of one band with both spins which would hold as many carriers as all their valleys do, is 14.2 mₑ. At the edge's own wavevector, the next band of its spin lies 0.07 eV lower. Among the states within 0.1 eV of the edge, that vertical distance falls to zero. The other spin's edge lies about 0.09 eV lower.", "With a gap under 0.1 eV the masses are unsure, since a slight error in the levels could close it, or change a light mass greatly.", "The remaining notes are on the crystal's structure and ground state.", "Against the structure on which the magnetic orders were first compared, the lowest one's relaxation shifts atoms by up to 0.09 Å."]}, "run_times": {"this_property": ["r²SCAN+rVV10 single point with band energies, 7 runs (15 atoms, 6×6×6 k-mesh, spin-polarised): from 4.2 min (bands at 320 k-points) to 22 min (bands at 39 k-points) on 16 vCPUs, summing to 67 min.", "BoltzTraP2, band interpolation and Boltzmann transport (15 atoms, 7 bands, 345 irreducible k-points): 4 s on 4 vCPUs (Intel Xeon).", "Together these used 18 vCPU-hours."]}}